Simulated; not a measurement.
{"formula": "Mg3CdSe4", "space_group": "P-43m", "property": "surface energy and band edges", "of": {"face": "(1 0 0)", "termination": "half a plane of Mg, with 2 Se at 1.46 Å beneath it as cut"}, "method": {"name": "r²SCAN+rVV10 on a slab, with HSE06 for the band edges that are marked so", "program": "dft", "known_error": "In our tests on ten faces, ionisation energies were on average 0.4 eV off in HSE06 and 0.8 in r²SCAN, and up to 1.1 and 1.7 too low (MgO), and seven faces' affinities 0.3 and 0.4 eV off on average, and up to 0.9 and 1.2; the surface energy is untested."}, "notes": ["The cut leaves half of one plane on each side, and a face that ends in a whole plane can have very different values.", "The cut breaks 11.2 Mg–Se (2.57 Å) bonds per nm², for the two new faces together.", "The slab is bare and stoichiometric. A learned potential (PET-OMat) chose its cut and starting positions, from which r²SCAN+rVV10 relaxed it, with its middle held. A reconstruction may have been missed.", "The remaining notes are on the crystal's structure and ground state.", "The gap in r²SCAN+rVV10 is typically 20 to 30% too narrow, by our tests."], "caution": "Some of these results are doubtful; see the notes after them.", "values": {"surface_energy_J_per_m2": 0.92, "ionisation_energy_eV": 5.85, "electron_affinity_eV": 3.24, "ionisation_energy_hse06_eV": 6.14, "electron_affinity_hse06_eV": 3.11, "gap_at_face_eV": 2.6, "tensile_surface_stress_averaged_over_directions_N_per_m": -0.2, "outer_atoms_move_out_from_slab_middle_A": {"Mg": -1.19}}, "structure": {"cell": {"a": 5.97}, "sites": [["Mg", "3c", 0, 0.5, 0.5], ["Cd", "1a", 0, 0, 0], ["Se", "4e", 0.2556, 0.2556, 0.2556]], "relaxed_in": "r²SCAN+rVV10", "starting_structure": "a calculated one, made by putting other elements into a structure from the Materials Project or the Crystallography Open Database and relaxing it with the learned potential PET-OMat", "slab": {"atoms": 32, "thickness_A": 23.9, "surface_cell": {"a": 5.97, "b": 5.97, "gamma": 90.0}}}, "ground_state": {"method": "r²SCAN+rVV10", "program": "dft", "energy_above_hull_meV_per_atom": 19, "magnetic_order": "none"}, "notes_on_the_results": {"notes": ["Relaxing moves Mg atoms by up to 1.2 Å, so the values are of a face that has rearranged, and may no longer end as it was cut."]}, "run_times": {"this_property": ["The learned potential PET-OMat, first guess at the structure, which DFT may not use (8 atoms): 9 s on 4 vCPUs (AMD EPYC).", "The learned potential PET-OMat, screening and relaxations of candidate slabs, 3 runs (at most 128 atoms): from 3.4 min (1 face) to 3.7 min (9 faces) on 16 vCPUs (AMD EPYC), summing to 11 min.", "r²SCAN+rVV10 single point, 11 runs (cell with vacuum): from 18 s (32 atoms, 16 k-points) to 3.3 min (48 atoms, 50 k-points) on 16 vCPUs (AMD EPYC), summing to 11 min.", "r²SCAN+rVV10 single point, 9 runs: from 9 s (8 atoms, 80 k-points) to 55 s (8 atoms, 1,250 k-points) on 4 vCPUs, summing to 3.5 min.", "r²SCAN+rVV10 relaxation in a fixed cell (24 atoms, 6 k-points, cell with vacuum, 5 steps): 71 s on 4 vCPUs (Intel Xeon 6975P-C).", "r²SCAN+rVV10 relaxation in a fixed cell, 7 runs (cell with vacuum): from 18 s (24 atoms, 9 k-points, 4 steps) to 5.7 min (96 atoms, 4 k-points, 14 steps) on 16 vCPUs (AMD EPYC), summing to 13 min.", "r²SCAN+rVV10 single point with band energies, 4 runs (cell with vacuum): from 38 s (32 atoms, 16 k-points, bands at 20 k-points) to 5.2 min (96 atoms, 4 k-points, bands at 12 k-points) on 16 vCPUs (AMD EPYC), summing to 12 min.", "r²SCAN+rVV10 single point with band energies, 2 runs (8 atoms, bands at 1 k-point): 7 s (32 k-points) and 10 s (54 k-points) on 4 vCPUs (AMD EPYC).", "HSE06 single point (8 atoms, 54 k-points): 16 s on 16 vCPUs (AMD EPYC).", "HSE06 single point, 2 runs (24 atoms, cell with vacuum): 5.3 min (9 k-points) and 8.6 min (6 k-points) on 16 vCPUs (AMD EPYC).", "HSE06 single point, 2 runs (64 atoms, 2 k-points, cell with vacuum): 12 to 45 min each on 32 vCPUs.", "Together these used 47 vCPU-hours.", "These runs were for 5 cuts of its faces together."]}}